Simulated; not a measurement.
{"formula": "ThGa2", "space_group": "P6/mmm", "property": "Bader charges", "method": {"name": "r²SCAN, with Bader's analysis of the density", "program": "our DFT code", "known_error": "In our tests on over 100 crystals, our DFT code's and VASP's mean charges of an element differed by 0.01 e in the median, and by about 0.3 e at most, in perchlorates, where our DFT code's match a calculation with all the electrons."}, "notes": ["A Bader charge is not an oxidation state: in a salt it's usually smaller, and in an alloy it also counts how the atoms share the space.", "Our own script averages the atoms' charges, and gives any maximum of the density on a bond between two like atoms of a non-metal or metalloid to those atoms.", "Electrons between the atoms, as in an electride, count as an atom's unless the density has a maximum there.", "The values leave out spin–orbit coupling.", "The remaining notes are on the crystal's structure and ground state.", "A real form can lie above another if it is made at high pressure or temperature. DFT can also misrank two forms, as r²SCAN puts rutile above anatase, and hcp Co above bcc."], "values": {"mean_charges_e": {"Th": 1.57, "Ga": -0.79}, "mean_basin_volumes_Å3": {"Th": 25.0, "Ga": 20.8}}, "structure": {"cell": {"a": 4.232, "c": 4.292}, "sites": [["Th", "1a", 0, 0, 0], ["Ga", "2d", "1/3", "2/3", 0.5]], "relaxed_in": "r²SCAN", "starting_structure": "a measured one from the Crystallography Open Database"}, "ground_state": {"method": "r²SCAN", "program": "our DFT code", "energy_above_hull_meV_per_atom": 6, "magnetic_order": "none"}, "notes_on_the_results": {"notes": ["The remaining notes are on the crystal's structure and ground state.", "The crystal lies 6 meV per atom above another structure of this formula, a measured one (COD 1522653) in space group I4_1/amd."]}, "run_times": {"this_property": ["Our DFT code, r²SCAN single point with Bader charges (3 atoms, 16×16×16 k-mesh): 15 s on 4 vCPUs (AMD EPYC)."]}}